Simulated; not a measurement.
{"molecule": "Cr(C6H6)(CO)2", "what": "How (benzene)dicarbonylchromium ionises, takes up an electron and breaks into ions, in the gas", "formula": "C8H6CrO2", "ligands": {"C6H6": "benzene", "CO": "carbonyl"}, "about": "Each species is calculated as one molecule in vacuum, in its lowest form found. Molecules are chosen to fill series, and some have never been made.", "series": ["The ions of M(C6H6)(CO)2, in the gas", "The ions of Cr(C6H6)(CO)ₙ, in the gas", "Ions by the loss of C6H6 from M(C6H6)(CO)2, in the gas", "Ions by the loss of C6H6 from Cr(C6H6)(CO)ₙ, in the gas", "Ions by the loss of CO from M(C6H6)(CO)2, in the gas"], "method": {"program": "PySCF 2.15.1, with density fitting. Our own code converges most of its orbitals, by direct minimisation, moves the atoms, and does some of its sums in a faster order.", "structures": "Relaxed in ωB97X-D3(BJ) and def2-TZVP (def2-SVP on C and H past 12 atoms), with core potentials beyond Kr, and with diffuse s and p functions for an anion. Differences of its forces gave the harmonic vibrations. Hirshfeld's charges and spins rest on spherical, spin-restricted Hartree–Fock atoms in their ground configurations, with fractional fillings.", "search": "A neutral's shapes, conformers and spins were searched with the learned potential OrbMol-v2, and then with DFT. Each ion was relaxed in its likely spins, first in def2-SVP, from the neutral's structure, from forms that the potential proposed and, with up to 8 atoms, from stretched and bent ones. It's the lowest form that any start reached, even if its bonds changed. Other isomers weren't searched for, and may lie lower.", "energies": "Differences of single points on those structures, with all electrons and scalar relativity (X2C), in x2c-TZVPPall with diffuse s, p and d functions (on H, x2c-TZVPall with a diffuse s). Each electronic state is the lowest found in ωB97X-D3(BJ), and the other methods start from it. Open shells are unrestricted, and so is a singlet where that was found to lower it. The main method is ωB97M-V, whose VV10 term is added after convergence, and B2GP-PLYP is a double hybrid. Each species has the spin that is lowest in ωB97M-V, unless all three other functionals put another lower. PBE0, and r²SCAN more so, tend to spread a hole or an extra electron too widely, which makes such ions too stable. An anion counts only if it holds its electron, in ωB97M-V and at its own structure, since the energy of one that doesn't depends on the basis.", "shared_terms": "Every method's value includes the same spin–orbit shift, from two-component X2C with Boettger's screening, in a split-valence basis, with 30% exact and 70% non-collinear Slater exchange, whose spin part is scaled where a transition metal's spin would otherwise change. In tests that scaling itself lowered a state by up to 0.14 eV (2% of an ionisation energy), and which states had it isn't recorded. The shift can also miss much of a degenerate level's lowering, which matters most in small radicals of heavy metals. Adiabatic values and thresholds are for 0 K, with the same unscaled zero-point energies. Vertical ones have none. An affinity is positive where the anion lies below the neutral.", "neutrals_whose_search_was_refined_in_PBE0-D3(BJ)_in_dft": ["Cr(C6H6)(CO)2", "Cr(CO)2", "C6H6", "CO"]}, "checks_against_measurements": ["On 24 measured vertical ionisation energies of transition metals' compounds (d⁰ and d¹⁰ halides and oxides, metallocenes and two carbonyls), ωB97M-V is off by a mean of 0.22 eV (2.3%), which passes the limit of 5% that was set beforehand, as do its trends. It had no case like this one, so this counts as unchecked.", "On 23 measured adiabatic ionisation energies of transition metals' compounds (small oxides, carbonyls, Cp compounds and three monofluorides), ωB97M-V is off by a mean of 0.22 eV (2.9%), which passes the limit of 5% that was set beforehand, as do its trends. It had no case like this one, so this counts as unchecked.", "On 36 measured adiabatic electron affinities of transition metals' compounds (mostly oxides and carbonyls, with only two halides), ωB97M-V is off by a mean of 0.20 eV (9.8%), which passes the limit of 12% that was set beforehand, as do its trends. It had no case like this one, so this counts as unchecked.", "On 14 measured vertical detachment energies (two thirds of them of metal halides' closed-shell anions), ωB97M-V is off by a mean of 0.13 eV (2.7%), but that is too few to judge. It gave no value for 1 more. Its mean signed error is -2.0%, and its largest is 0.22 eV. Its differences between related molecules are 17% off, and 5 of the 5 that are clearly not zero have the right sign. The other methods' mean errors are PBE0-D3(BJ) 11.1% on 14, r²SCAN-D4 15.0% on 14, B2GP-PLYP-D3(BJ) 5.4% on 14, CCSD(T) 1.2% on 14.", "On 16 measured thresholds of dissociative ionisation (of halomethanes, three hydrides and three carbonyls), ωB97M-V is off by a mean of 0.25 eV (2.1%), which passes the limit of 3% that was set beforehand, as do its trends. It had no case like this one, so this counts as unchecked.", "Vertical affinities and the other thresholds have no check of their own."], "check_of_the_search": "120 of these molecules, of up to 25 atoms, were drawn at random and calculated again from other starts, with twice the search. Of 63 main-group ones, 59 kept their ionisation energies and adiabatic affinity within 0.05 eV (about 0.5% of an ionisation energy), and in 1 a value changed by over 0.2 eV or only one search found the ion. Of 57 with a transition metal, 54 kept their ionisation energies and adiabatic affinity within 0.05 eV (about 0.5% of an ionisation energy), and in none a value changed by over 0.2 eV or only one search found the ion.", "check_in_a_second_code": "Psi4 1.11 repeated ωB97M-V's single points for 56 small molecules drawn at random, from its own first guess and with no search for the electronic state. Of 99 adiabatic ionisation energies and affinities, 88 agree within 0.02 eV (about 0.2% of an ionisation energy, or 1% of an affinity), and 9 differ by over 0.1 eV. In 8 of those Psi4's total energies are the higher, as they would be if it stopped in a higher state. The median difference is 0.3 meV. ", "doubts": ["Some of these results are doubtful; see the notes after them."], "ionisation": {"vertical_ionisation_energy": {"eV": {"ωB97M-V": 6.43, "PBE0-D3(BJ)": 6.63, "r²SCAN-D4": 6.9, "B2GP-PLYP-D3(BJ)": 6.5}, "agreement": "They agree on its sign, and span 0.47 eV (7% of ωB97M-V's).", "of_which_eV": {"spin–orbit": 0.0}}, "adiabatic_ionisation_energy": {"eV": {"ωB97M-V": 5.93, "PBE0-D3(BJ)": 6.15, "r²SCAN-D4": 6.56, "B2GP-PLYP-D3(BJ)": 6.17}, "agreement": "They agree on its sign, and span 0.63 eV (11% of ωB97M-V's).", "of_which_eV": {"zero-point": 0.04, "spin–orbit": 0.0}}, "the_ion's_relaxation_from_the_neutral's_structure_in_ωB97M-V_eV": -0.55, "the_orbital_that_is_emptied_in_ωB97M-V": {"percent_on": {"Cr 3d": 56, "C 2p": 38, "O 2p": 5}, "rms_radius_Å": 1.8, "without_that_electron_it_is_a": "quartet"}}, "attachment": {"vertical_electron_affinity": {"eV": {"ωB97M-V": 0.51, "PBE0-D3(BJ)": 0.64, "r²SCAN-D4": 0.89, "B2GP-PLYP-D3(BJ)": 0.49}, "agreement": "They agree on its sign, and span 0.40 eV (78% of ωB97M-V's).", "of_which_eV": {"spin–orbit": 0.0}}, "adiabatic_electron_affinity": {"eV": {"ωB97M-V": 0.76, "PBE0-D3(BJ)": 0.97, "r²SCAN-D4": 1.29, "B2GP-PLYP-D3(BJ)": 1.0}, "agreement": "They agree on its sign, and span 0.53 eV (70% of ωB97M-V's).", "of_which_eV": {"zero-point": 0.05, "spin–orbit": 0.0}}, "anion's_vertical_detachment_energy": {"eV": {"ωB97M-V": 1.13, "PBE0-D3(BJ)": 1.26, "r²SCAN-D4": 1.51, "B2GP-PLYP-D3(BJ)": 1.17}, "agreement": "They agree on its sign, and span 0.38 eV (34% of ωB97M-V's).", "of_which_eV": {"spin–orbit": 0.0}}, "the_ion's_relaxation_from_the_neutral's_structure_in_ωB97M-V_eV": -0.19, "the_extra_electron's_orbital_in_the_relaxed_anion_in_ωB97M-V": {"percent_on": {"Cr 3d": 56, "C 2p": 25, "O 2p": 15}, "rms_radius_Å": 1.7, "without_that_electron_it_is_a": "triplet"}}, "breaking": {"a_threshold_is": "The least energy that an electron has to bring, for two parts at rest in their lowest forms. An ion can appear later than that, since no barrier or rate of breaking is calculated, and attachment happens only at the molecule's resonances, which aren't calculated either. A negative threshold means that the step gives out energy. To break a bond into neutrals or an ion pair, an electron usually has to excite the molecule first, which can take several eV more than the energy given. Only the breaks that are listed were calculated, and another, such as one within a ligand or the loss of H2 or HX, may need less.", "breaks": [{"parts": [{"species": "Cr(CO)2", "name": "dicarbonylchromium", "spins": {"Cr(CO)2": "quintet", "Cr(CO)2⁺": "sextet", "Cr(CO)2⁻": "quartet"}, "in_ωB97M-V_eV": {"adiabatic ionisation energy": 5.27, "adiabatic electron affinity": 0.82}}, {"species": "C6H6", "name": "benzene", "spins": {"C6H6": "singlet", "C6H6⁺": "doublet"}, "in_ωB97M-V_eV": {"adiabatic ionisation energy": 9.08}, "notes": ["No form of C6H6⁻ was found that holds its electron and lies less than 1 eV above C6H6, in ωB97X-D3(BJ) and without zero-point energy."]}], "thresholds": [{"bond dissociation energy at 0 K": "Cr(C6H6)(CO)2 → Cr(CO)2 + C6H6", "eV": {"ωB97M-V": 2.08, "PBE0-D3(BJ)": 1.95, "r²SCAN-D4": 2.29, "B2GP-PLYP-D3(BJ)": 2.28}, "agreement": "They agree on its sign, and span 0.34 eV (16% of ωB97M-V's).", "of_which_eV": {"zero-point": -0.11, "spin–orbit": -0.01}}, {"dissociative ionisation": "e⁻ + Cr(C6H6)(CO)2 → Cr(CO)2⁺ + C6H6 + 2 e⁻", "eV": {"ωB97M-V": 7.35, "PBE0-D3(BJ)": 7.69, "r²SCAN-D4": 8.47, "B2GP-PLYP-D3(BJ)": 7.46}, "agreement": "They agree on its sign, and span 1.12 eV (15% of ωB97M-V's).", "of_which_eV": {"zero-point": -0.11, "spin–orbit": 0.0}, "dissociation_energy_of_Cr(C6H6)(CO)2⁺_into_these_in_ωB97M-V_eV": 1.43}, {"dissociative ionisation": "e⁻ + Cr(C6H6)(CO)2 → Cr(CO)2 + C6H6⁺ + 2 e⁻", "eV": {"ωB97M-V": 11.16, "PBE0-D3(BJ)": 11.01, "r²SCAN-D4": 11.31, "B2GP-PLYP-D3(BJ)": 11.42}, "agreement": "They agree on its sign, and span 0.41 eV (4% of ωB97M-V's).", "of_which_eV": {"zero-point": -0.17, "spin–orbit": -0.01}, "dissociation_energy_of_Cr(C6H6)(CO)2⁺_into_these_in_ωB97M-V_eV": 5.24}, {"dissociative attachment": "e⁻ + Cr(C6H6)(CO)2 → Cr(CO)2⁻ + C6H6", "eV": {"ωB97M-V": 1.27, "PBE0-D3(BJ)": 1.18, "r²SCAN-D4": 1.51, "B2GP-PLYP-D3(BJ)": 1.55}, "agreement": "They agree on its sign, and span 0.37 eV (29% of ωB97M-V's).", "of_which_eV": {"zero-point": -0.13, "spin–orbit": 0.0}, "dissociation_energy_of_Cr(C6H6)(CO)2⁻_into_these_in_ωB97M-V_eV": 2.03}, {"ion pair": "e⁻ + Cr(C6H6)(CO)2 → Cr(CO)2⁻ + C6H6⁺ + e⁻", "eV": {"ωB97M-V": 10.35, "PBE0-D3(BJ)": 10.24, "r²SCAN-D4": 10.53, "B2GP-PLYP-D3(BJ)": 10.69}, "agreement": "They agree on its sign, and span 0.45 eV (4% of ωB97M-V's).", "of_which_eV": {"zero-point": -0.2, "spin–orbit": 0.0}}]}, {"parts": [{"species": "Cr(C6H6)(CO)", "name": "(benzene)(carbonyl)chromium", "spins": {"Cr(C6H6)(CO)": "quintet", "Cr(C6H6)(CO)⁺": "sextet", "Cr(C6H6)(CO)⁻": "quartet"}, "in_ωB97M-V_eV": {"adiabatic ionisation energy": 5.11, "adiabatic electron affinity": 0.16}}, {"species": "CO", "name": "carbon monoxide", "spins": {"CO": "singlet", "CO⁺": "doublet"}, "in_ωB97M-V_eV": {"adiabatic ionisation energy": 14.21}, "notes": ["No form of CO⁻ was found that holds its electron and lies less than 1 eV above CO, in ωB97X-D3(BJ) and without zero-point energy."]}], "thresholds": [{"bond dissociation energy at 0 K": "Cr(C6H6)(CO)2 → Cr(C6H6)(CO) + CO", "eV": {"ωB97M-V": 1.29, "PBE0-D3(BJ)": 1.55, "r²SCAN-D4": 1.88, "B2GP-PLYP-D3(BJ)": 1.57}, "agreement": "They agree on its sign, and span 0.59 eV (46% of ωB97M-V's).", "of_which_eV": {"zero-point": -0.17, "spin–orbit": 0.0}}, {"dissociative ionisation": "e⁻ + Cr(C6H6)(CO)2 → Cr(C6H6)(CO)⁺ + CO + 2 e⁻", "eV": {"ωB97M-V": 6.4, "PBE0-D3(BJ)": 6.79, "r²SCAN-D4": 7.48, "B2GP-PLYP-D3(BJ)": 6.55}, "agreement": "They agree on its sign, and span 1.08 eV (17% of ωB97M-V's).", "of_which_eV": {"zero-point": -0.11, "spin–orbit": 0.0}, "dissociation_energy_of_Cr(C6H6)(CO)2⁺_into_these_in_ωB97M-V_eV": 0.48}, {"dissociative ionisation": "e⁻ + Cr(C6H6)(CO)2 → Cr(C6H6)(CO) + CO⁺ + 2 e⁻", "eV": {"ωB97M-V": 15.51, "PBE0-D3(BJ)": 15.53, "r²SCAN-D4": 15.71, "B2GP-PLYP-D3(BJ)": 15.59}, "agreement": "They agree on its sign, and span 0.20 eV (1% of ωB97M-V's).", "of_which_eV": {"zero-point": -0.16, "spin–orbit": 0.0}, "dissociation_energy_of_Cr(C6H6)(CO)2⁺_into_these_in_ωB97M-V_eV": 9.58}, {"dissociative attachment": "e⁻ + Cr(C6H6)(CO)2 → Cr(C6H6)(CO)⁻ + CO", "eV": {"ωB97M-V": 1.13, "PBE0-D3(BJ)": 1.36, "r²SCAN-D4": 1.56, "B2GP-PLYP-D3(BJ)": 1.51}, "agreement": "They agree on its sign, and span 0.43 eV (38% of ωB97M-V's).", "of_which_eV": {"zero-point": -0.25, "spin–orbit": 0.0}, "dissociation_energy_of_Cr(C6H6)(CO)2⁻_into_these_in_ωB97M-V_eV": 1.89}, {"ion pair": "e⁻ + Cr(C6H6)(CO)2 → Cr(C6H6)(CO)⁻ + CO⁺ + e⁻", "eV": {"ωB97M-V": 15.34, "PBE0-D3(BJ)": 15.34, "r²SCAN-D4": 15.4, "B2GP-PLYP-D3(BJ)": 15.54}, "agreement": "They agree on its sign, and span 0.20 eV (1% of ωB97M-V's).", "of_which_eV": {"zero-point": -0.24, "spin–orbit": 0.0}}]}], "notes": ["In ωB97M-V the lowest dissociative ionisation here is e⁻ + Cr(C6H6)(CO)2 → Cr(C6H6)(CO)⁺ + CO + 2 e⁻, at 6.40 eV. It's the lowest in the other methods too.", "In ωB97M-V the lowest dissociative attachment here is e⁻ + Cr(C6H6)(CO)2 → Cr(C6H6)(CO)⁻ + CO, at 1.13 eV. Another is lower in PBE0-D3(BJ) and r²SCAN-D4."]}, "structures": [{"species": "Cr(C6H6)(CO)2", "spin": "triplet", "⟨S²⟩_in_ωB97M-V": 2.09, "spins_relaxed": ["singlet", "triplet"], "electronic_energies_of_other_low_spins_over_this_one_eV": {"singlet": {"ωB97M-V": 0.12, "PBE0-D3(BJ)": 0.23, "r²SCAN-D4": 0.13, "B2GP-PLYP-D3(BJ)": -1.1}}, "in_ωB97X-D3(BJ)": {"parts": [{"part": "Cr", "count": 1, "Hirshfeld_charge_e": 0.25, "Hirshfeld_spin": 1.82}, {"part": "C6H6", "count": 1, "distances_Å": {"Cr–C": [2.15, 2.15, 2.151, 2.151, 2.215, 2.215]}, "Hirshfeld_charge_e": -0.01, "Hirshfeld_spin": -0.01}, {"part": "CO", "count": 2, "distances_Å": {"Cr–C": 1.898}, "Hirshfeld_charge_e": -0.12, "Hirshfeld_spin": 0.1}], "angles_degrees": {"C–Cr–C": [98], "C–Cr–C6H6": [131]}, "zero_point_energy_eV": 3.251, "atoms_Å": "Cr 0.000 0.000 0.000; C 1.893 -0.854 -0.561; C 1.896 0.472 -1.043; C 1.494 1.533 -0.205; C 1.247 1.283 1.193; C 1.410 -0.020 1.708; C 1.645 -1.104 0.836; H 2.115 -1.686 -1.230; H 2.058 0.659 -2.107; H 1.406 2.547 -0.598; H 0.973 2.108 1.852; H 1.196 -0.214 2.762; H 1.679 -2.125 1.218; C -1.441 1.235 -0.030; O -2.259 2.041 -0.028; C -0.973 -1.565 -0.454; O -1.492 -2.554 -0.724"}}, {"species": "Cr(C6H6)(CO)2⁺", "spin": "quartet", "⟨S²⟩_in_ωB97M-V": 3.82, "spins_relaxed": ["doublet", "quartet", "sextet"], "electronic_energies_of_other_low_spins_over_this_one_eV": {"sextet": {"ωB97M-V": 0.3, "PBE0-D3(BJ)": 0.37, "r²SCAN-D4": 0.62, "B2GP-PLYP-D3(BJ)": 0.17}}, "starts_relaxed": {"by the learned potential": 66, "by DFT": 7}, "in_ωB97X-D3(BJ)": {"parts": [{"part": "Cr", "count": 1, "Hirshfeld_charge_e": 0.37, "Hirshfeld_spin": 2.73}, {"part": "C6H6", "count": 1, "distances_Å": {"Cr–C": [2.322, 2.323, 2.364, 2.364, 2.364, 2.364]}, "Hirshfeld_charge_e": 0.51, "Hirshfeld_spin": 0.16}, {"part": "CO", "count": 2, "distances_Å": {"Cr–C": 1.973}, "Hirshfeld_charge_e": 0.06, "Hirshfeld_spin": 0.05}], "angles_degrees": {"C–Cr–C": [92], "C–Cr–C6H6": [134]}, "zero_point_energy_eV": 3.291, "atoms_Å": "Cr 0.000 0.000 0.000; C 2.174 -0.692 -0.618; C 2.058 0.666 -0.953; C 1.673 1.611 0.029; C 1.511 1.194 1.372; C 1.627 -0.165 1.707; C 1.907 -1.124 0.704; H 2.427 -1.426 -1.388; H 2.221 0.992 -1.984; H 1.569 2.666 -0.235; H 1.252 1.927 2.140; H 1.457 -0.491 2.737; H 1.984 -2.182 0.962; C -1.449 1.190 -0.614; O -2.261 1.894 -0.966; C -1.211 -1.556 0.062; O -1.883 -2.465 0.106"}}, {"species": "Cr(C6H6)(CO)2⁻", "spin": "doublet", "⟨S²⟩_in_ωB97M-V": 0.78, "spins_relaxed": ["doublet", "quartet"], "starts_relaxed": {"by the learned potential": 26, "by DFT": 4}, "in_ωB97X-D3(BJ)": {"parts": [{"part": "Cr", "count": 1, "Hirshfeld_charge_e": 0.19, "Hirshfeld_spin": 0.9}, {"part": "C6H6", "count": 1, "distances_Å": {"Cr–C": [2.12, 2.12, 2.138, 2.138, 2.153, 2.166]}, "Hirshfeld_charge_e": -0.48, "Hirshfeld_spin": 0.05}, {"part": "CO", "count": 2, "distances_Å": {"Cr–C": 1.833}, "Hirshfeld_charge_e": -0.35, "Hirshfeld_spin": 0.03}], "angles_degrees": {"C–Cr–C": [85], "C–Cr–C6H6": [135]}, "zero_point_energy_eV": 3.196, "atoms_Å": "Cr 0.000 0.000 0.000; C 1.808 -0.843 -0.717; C 1.723 0.479 -1.223; C 1.408 1.547 -0.345; C 1.300 1.317 1.072; C 1.466 0.000 1.576; C 1.702 -1.089 0.698; H 1.943 -1.684 -1.402; H 1.767 0.654 -2.300; H 1.236 2.549 -0.744; H 1.050 2.141 1.743; H 1.311 -0.192 2.642; H 1.761 -2.109 1.082; C -1.447 1.079 -0.316; O -2.366 1.768 -0.565; C -1.046 -1.338 -0.690; O -1.716 -2.177 -1.168"}}], "notes_on_the_results": {"doubts": ["The methods disagree on the spin of Cr(C6H6)(CO)2: the singlet is lower in B2GP-PLYP-D3(BJ), by up to 1.10 eV. The relaxed Cr(C6H6)(CO)2 is taken as the triplet in every method.", "In the reference determinant of B2GP-PLYP-D3(BJ), Cr(C6H6)(CO)2 is a mixture of spins (⟨S²⟩ is 2.70, against 2.00 for a pure triplet), which makes B2GP-PLYP-D3(BJ) less sure.", "In the reference determinant of B2GP-PLYP-D3(BJ), Cr(C6H6)(CO)2⁺ is a mixture of spins (⟨S²⟩ is 4.11, against 3.75 for a pure quartet), which makes B2GP-PLYP-D3(BJ) less sure.", "In the reference determinant of B2GP-PLYP-D3(BJ), Cr(C6H6)(CO)2⁻ is a mixture of spins (⟨S²⟩ is 1.81, against 0.75 for a pure doublet), which makes B2GP-PLYP-D3(BJ) less sure.", "In ωB97M-V, Cr(CO)2 is a mixture of spins (⟨S²⟩ is 6.55, against 6.00 for a pure quintet), and no energy is corrected for that.", "The methods disagree on the spin of Cr(CO)2⁻: the sextet is lower in PBE0-D3(BJ) and r²SCAN-D4, by up to 0.20 eV. The relaxed Cr(CO)2⁻ is taken as the quartet in every method.", "In ωB97M-V, Cr(CO)2⁻ is a mixture of spins (⟨S²⟩ is 5.26, against 3.75 for a pure quartet), and no energy is corrected for that.", "In the reference determinant of B2GP-PLYP-D3(BJ), Cr(C6H6)(CO) is a mixture of spins (⟨S²⟩ is 6.70, against 6.00 for a pure quintet), which makes B2GP-PLYP-D3(BJ) less sure.", "The methods disagree on the spin of Cr(C6H6)(CO)⁻: the sextet is lower in B2GP-PLYP-D3(BJ), by up to 0.02 eV. The relaxed Cr(C6H6)(CO)⁻ is taken as the quartet in every method.", "The methods disagree on the spin of Cr(C6H6)(CO)⁻: the doublet is lower in r²SCAN-D4, by up to 0.14 eV. The relaxed Cr(C6H6)(CO)⁻ is taken as the quartet in every method.", "In ωB97M-V, Cr(C6H6)(CO)⁻ is a mixture of spins (⟨S²⟩ is 4.60, against 3.75 for a pure quartet), and no energy is corrected for that.", "In ωB97M-V, Cr(C6H6)(CO)2⁻ at the neutral's structure is a mixture of spins (⟨S²⟩ is 0.91, against 0.75 for a pure doublet), and no energy is corrected for that.", "In the reference determinant of B2GP-PLYP-D3(BJ), Cr(C6H6)(CO)2 at the anion's structure is a mixture of spins (⟨S²⟩ is 2.65, against 2.00 for a pure triplet), which makes B2GP-PLYP-D3(BJ) less sure."]}, "run_times": ["ωB97X-D3(BJ) relaxations of a neutral species, with its vibrations, and its single points in four functionals and with spin–orbit coupling, and its ions at that structure, its Hartree–Fock orbitals and its dipole in small fields, in PySCF, 2 runs (15 to 17 atoms): 2,056 to 3,519 s each on 8 vCPUs (AMD EPYC, Intel Xeon).", "search over the ions' shapes, conformers and spins, with the learned potential OrbMol-v2, 4 runs (5 to 17 atoms): 22 to 165 s each on 4 vCPUs (AMD EPYC).", "ωB97X-D3(BJ) relaxations of a cation, with its vibrations, and its single points in four functionals and with spin–orbit coupling, in PySCF, 2 runs (15 to 17 atoms): 1,438 to 3,732 s each on 8 vCPUs (Intel Xeon).", "ωB97X-D3(BJ) relaxations of an anion, with its vibrations, and its single points in four functionals and with spin–orbit coupling, in PySCF, 2 runs (15 to 17 atoms): 2,746 to 4,361 s each on 8 vCPUs (AMD EPYC, Intel Xeon).", "ωB97X-D3(BJ) relaxations of a neutral species, with its vibrations, and its single points in four functionals and with spin–orbit coupling, and its ions at that structure, its Hartree–Fock orbitals and its dipole in small fields, in PySCF, 3 runs (2 to 12 atoms): 21 to 1,344 s each on 4 vCPUs (AMD EPYC).", "ωB97X-D3(BJ) relaxations of a cation, with its vibrations, and its single points in four functionals and with spin–orbit coupling, in PySCF, 3 runs (2 to 12 atoms): 26 to 923 s each on 4 vCPUs (AMD EPYC).", "ωB97X-D3(BJ) relaxations of an anion, with its vibrations, and its single points in four functionals and with spin–orbit coupling, in PySCF (5 atoms): 1,077 s on 4 vCPUs (AMD EPYC).", "ωB97X-D3(BJ) relaxations of an anion, in PySCF, 2 runs (2 to 12 atoms): 14 to 112 s each on 4 vCPUs (AMD EPYC).", "search over shapes, conformers and spins, with the learned potential OrbMol-v2 (15 atoms): 100 s on 4 vCPUs (AMD EPYC)."]}